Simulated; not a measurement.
{"formula": "ZnSb2O6", "space_group": "P4_2/mnm", "property": "infrared spectrum", "method": {"name": "r²SCAN, from the harmonic vibrations at Γ and the Born charges", "program": "dft", "known_error": "In our tests of r²SCAN on 200 measured infrared and Raman lines of 41 crystals, half of the frequencies were within 1.6% and nine in ten within 7%, soft ones worst, but no intensity was compared with a measurement."}, "notes": ["By symmetry, the optical modes are 4A1g + 2B1g + 4B2g + 6Eg, seen in Raman spectra alone; 4A2u + 8Eu, seen in infrared spectra alone; and A1u + 2A2g + 5B1u + B2u, seen in neither.", "The lines are at their harmonic, transverse frequencies. Stability away from Γ wasn't calculated. Only some are described one by one, mostly the strongest. Intensities are areas, averaged over directions and for a mole of the formula as it's written. A relative one has the largest as 100, and is null where symmetry forbids the line. Brackets give the direction of the field that is absorbed. Only the main shares of the kinetic energy are given. A line with no motion named may still stretch bonds.", "The values leave out spin–orbit coupling.", "The remaining notes are on the crystal's structure and ground state.", "The gap of an oxide of Zn, Cd, In or tetravalent Sn in r²SCAN is often half the real one."], "caution": "Some of these results are doubtful; see the notes after them.", "structure": {"cell": {"a": 4.682, "c": 9.294}, "sites": [["Zn", "2a", 0, 0, 0], ["Sb", "4e", 0, 0, 0.3322], ["O", "4f", 0.3111, 0.3111, 0], ["O", "8j", 0.3007, 0.3007, 0.3267]], "relaxed_in": "r²SCAN", "starting_structure": "a measured one from the Crystallography Open Database"}, "values": {"infrared_active_lines": 12, "strongest_line_cm-1": 647, "its_intensity_km_per_mol": 2005, "total_intensity_km_per_mol": 6636, "highest_polar_longitudinal_frequency_cm-1": 790, "lines": [{"frequency_cm-1": 107, "symmetry": "Eg", "relative_intensity": null, "raman_active": true, "kinetic_energy": "Sb 87%"}, {"frequency_cm-1": 177, "symmetry": "Eu (⊥ c)", "relative_intensity": 11, "raman_active": false, "kinetic_energy": "Zn 80%"}, {"frequency_cm-1": 255, "symmetry": "Eu (⊥ c)", "relative_intensity": 28, "raman_active": false, "kinetic_energy": "O 48%, Sb 38%"}, {"frequency_cm-1": 269, "symmetry": "Eu (⊥ c)", "relative_intensity": 23, "raman_active": false, "kinetic_energy": "O 81%, Sb 17%"}, {"frequency_cm-1": 307, "symmetry": "Eu (⊥ c)", "relative_intensity": 23, "raman_active": false, "kinetic_energy": "O 54%, Sb 39%"}, {"frequency_cm-1": 454, "symmetry": "A2u (∥ c)", "relative_intensity": 97, "raman_active": false, "kinetic_energy": "O 76%, Sb 24%", "motion": "stretches Sb–O and Zn–O"}, {"frequency_cm-1": 570, "symmetry": "Eu (⊥ c)", "relative_intensity": 25, "raman_active": false, "kinetic_energy": "O 92%", "motion": "stretches Zn–O and Sb–O"}, {"frequency_cm-1": 608, "symmetry": "A2u (∥ c)", "relative_intensity": 11, "raman_active": false, "kinetic_energy": "O 99%", "motion": "stretches Sb–O"}, {"frequency_cm-1": 647, "symmetry": "Eu (⊥ c)", "relative_intensity": 100, "raman_active": false, "kinetic_energy": "O 95%", "motion": "stretches Sb–O"}, {"frequency_cm-1": 795, "symmetry": "B2g", "relative_intensity": null, "raman_active": true, "kinetic_energy": "O 97%", "motion": "stretches Sb–O"}], "all_absorbing_lines_cm-1": [111, 177, 246, 255, 269, 307, 454, 481, 570, 608, 647, 776], "their_relative_intensities": [0, 11, 3, 28, 23, 23, 97, 7, 25, 11, 100, 4]}, "ground_state": {"method": "r²SCAN", "program": "dft", "energy_above_hull_meV_per_atom": 0, "magnetic_order": "none"}, "notes_on_the_results": {"notes": ["The second strongest line, at 454 cm⁻¹, is 97% as strong as the strongest, so a small error could make them change places.", "The Born charges, as means over directions and each element's atoms, are 2.47 for Zn, 4.95 for Sb and −2.06 for O."]}, "run_times": {"this_property": ["r²SCAN DFPT Γ-point phonons, permittivity and Born charges with their ground state (18 atoms, 64 k-points, 240-point k-mesh for the field's response in a reduced basis): 3.0 min on 16 vCPUs (AMD EPYC)."]}}